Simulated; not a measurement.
{"formula": "Mg5TeSe4", "space_group": "I-4m2", "property": "Seebeck coefficient against doping and temperature", "of": {"carriers": "electrons"}, "method": {"name": "Boltzmann equation at a constant relaxation time, on r²SCAN's bands with spin–orbit coupling and without rVV10", "program": "The DFT code and BoltzTraP2 26.3.1", "known_error": "In our only tests with gaps over 1 eV in r²SCAN, on three oxides and TiCoSb, whose gaps reach 2.2 eV, it fell short of all 14 measured coefficients, typically by a third. Our checks add no k-points between the lines that a note describes, so a value can occasionally be off by several times what they show, above all where many bands cross near an edge, as in a supercell."}, "notes": ["Each mass is that of one parabolic band with as many electrons and the same conductivity or Seebeck coefficient.", "The values without an axis are for grains of all orientations side by side.", "While one sign of carrier conducts, the coefficient depends on how the relaxation time changes with energy, and not on its length. The second set of values has scattering in proportion to the density of states, which in doped crystals missed measurements by more, nearly always falling short, and sometimes had the wrong sign.", "Doping only moves the Fermi level in the static crystal's bands, which is crude at 10²¹ per cm³. Phonon drag and polarons are left out, and whether the crystal can be so doped or so heated isn't calculated.", "The remaining notes are on the crystal's structure and ground state.", "The gap in r²SCAN+rVV10 is typically 20 to 30% too narrow, by our tests."], "caution": "Some of these results are doubtful; see the notes after them.", "values": {"net_doping_per_cm3": [1e+18, 1e+19, 1e+20, 1e+21], "seebeck_coefficient_microvolt_per_K": {"300 K": [-306, -130, -33, null], "600 K": [-396, -206, -66, null], "900 K": [-451, -258, -102, null]}, "seebeck_coefficient_with_scattering_by_density_of_states_microvolt_per_K": {"300 K": [-260, -92, -8, null], "600 K": [-344, -157, -22, null], "900 K": [-393, -200, -40, null]}, "seebeck_coefficient_by_axis_microvolt_per_K": {"a": {"300 K": [-306, -131, -37, null], "600 K": [-399, -210, -75, null], "900 K": [-459, -266, -115, null]}, "c": {"300 K": [-304, -128, -22, null], "600 K": [-390, -199, -40, null], "900 K": [-434, -239, -62, null]}}, "conductivity_over_relaxation_time_1e18_per_ohm_m_s": {"300 K": [0.12, 1.1, 9.1, null], "600 K": [0.11, 1.1, 8.7, null], "900 K": [0.1, 0.99, 8.2, null]}, "conductivity_over_relaxation_time_by_axis_1e18_per_ohm_m_s": {"a": {"300 K": [0.12, 1.2, 9.8, null], "600 K": [0.11, 1.1, 9.5, null], "900 K": [0.11, 1.0, 9.2, null]}, "c": {"300 K": [0.12, 1.1, 7.8, null], "600 K": [0.11, 1.0, 7.0, null], "900 K": [0.093, 0.89, 6.1, null]}}, "fermi_level_above_the_conduction_band_bottom_eV": {"300 K": [-0.02, 0.06, 0.3, null], "600 K": [-0.11, 0.03, 0.29, null], "900 K": [-0.21, -0.02, 0.26, null]}, "conductivity_mass_in_electron_masses": {"300 K": [0.24, 0.25, 0.31, null], "600 K": [0.26, 0.26, 0.32, null], "900 K": [0.28, 0.28, 0.35, null]}, "seebeck_mass_in_electron_masses": {"300 K": [0.23, 0.23, 0.24, null], "600 K": [0.23, 0.24, 0.24, null], "900 K": [0.24, 0.24, 0.26, null]}, "highest_power_factor_over_relaxation_time_1e10_W_per_m_K2_s": {"300 K": 1.9, "600 K": 5.1, "900 K": 11}, "doping_at_that_power_factor_per_cm3": {"300 K": 9e+18, "600 K": 3e+19, "900 K": 3e+20}, "seebeck_coefficient_at_that_power_factor_microvolt_per_K": {"300 K": -135, "600 K": -140, "900 K": -76}, "with_a_coefficient_of_at_least_100_microvolt_per_K": {"highest_power_factor_over_relaxation_time_1e10_W_per_m_K2_s": {"900 K": 8.9}, "doping_at_that_power_factor_per_cm3": {"900 K": 5e+19}, "seebeck_coefficient_at_that_power_factor_microvolt_per_K": {"900 K": -142}}, "gap_of_these_bands_eV": 2.5}, "structure": {"cell": {"a": 4.274, "c": 29.988}, "sites": [["Mg", "2a", 0, 0, 0], ["Mg", "4e", 0, 0, 0.1925], ["Mg", "4e", 0, 0, 0.4041], ["Te", "2c", 0, 0.5, 0.25], ["Se", "4f", 0, 0.5, 0.048], ["Se", "4f", 0, 0.5, 0.6441]], "relaxed_in": "r²SCAN+rVV10", "starting_structure": "a calculated one, made by putting other elements into a structure from the Materials Project or the Crystallography Open Database and relaxing it with the learned potential PET-OMat"}, "ground_state": {"method": "r²SCAN+rVV10", "program": "dft", "energy_above_hull_meV_per_atom": 30, "magnetic_order": "none"}, "notes_on_the_results": {"notes": ["The bands have a gap of 2.50 eV, against a gap of 2.55 eV without spin–orbit coupling.", "The sums count the calculated bands' states within 1.2 eV of the band edges, with BoltzTraP2's limit on the Fermi function's argument (fd._FD_XMAX) set to 60. For the second set, our script finds the mean squared velocity at each energy in bins of 0.005 meV, on up to eight randomly shifted k-meshes.", "BoltzTraP2 interpolated the bands from 594 k-points that symmetry leaves distinct, and misses further points near the edges by about 1 meV. The crystal's lattice planes lie up to 15.0 Å apart, so each k-point near a band edge was put on a line of 16 across the zone, at right angles to those planes. As a check, the sums were repeated with lines of half as many, and with a Fourier series that is smoother from one line to the next, each time with other random shifts. That changes the given tables of Seebeck coefficients and conductivities by 1% or less, with a coefficient's size taken as at least 86 μV/K and at most 500.", "A null Seebeck coefficient at one doping is where the Fermi level would lie over 0.5 eV beyond the gap, which wasn't calculated.", "The highest power factor is sought among the dopings of 10¹⁷ to 10²¹ per cm³ that give the coefficient the carriers' own sign, and leave the Fermi level within 0.5 eV of the gap. At 900 K it is still rising at one of those limits. At 900 K its coefficient is under 100 μV/K in size, so the carriers' own conduction of heat would leave a poor thermoelectric."]}, "run_times": {"this_property": ["r²SCAN single point, 2 runs (10 atoms): 10 s (144 k-points) and 12 s (49 k-points) on 4 vCPUs (Intel Xeon).", "r²SCAN single point with band energies, 2 runs (10 atoms, 49 k-points): 10 s (bands at 8 k-points) and 36 s (bands at 34 k-points) on 4 vCPUs.", "r²SCAN+SOC single point with band energies, 5 runs (10 atoms, 49 k-points): from 20 s (bands at 22 k-points) to 97 s (bands at 184 k-points) on 16 vCPUs, summing to 5.2 min.", "BoltzTraP2, band interpolation and Boltzmann transport, 3 runs (10 atoms, 16 bands): from 16 s (313 irreducible k-points) to 27 s (594 irreducible k-points) on 4 vCPUs (Intel Xeon), summing to 68 s.", "Together these used 93 vCPU-minutes."]}}